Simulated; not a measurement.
{"formula": "Sc5Cu", "space_group": "C2/m", "property": "orbital make-up of the electronic states", "method": {"name": "r²SCAN, with Löwdin's projections of the states", "program": "our DFT code", "known_error": "In our tests on 61 crystals, our DFT code and VASP agreed within 0.05 eV on a centre and 1 point on a share nine times in ten, but another choice of orbitals often changes a share by 10 to 60% of itself, and typically moves a centre by 0.1 eV, or by 0.3 for an early metal's d and 0.7 for a metal's p."}, "notes": ["Our DFT code projects the states on free atoms' orbitals, made orthogonal by Löwdin's method, and our own script averages over energy, so counts and shares are approximate.", "A shell's centre is the mean energy of the middle 80% of its filled states, over all its element's atoms, and its marks are the means around their 10% and 90% points. Its count includes its share of the bonds, so a formally empty shell has one too.", "Energies are from the Fermi level, and states are counted down to −12 eV, or −17 for Sc 3d. A shell may have gaps between its marks, so its centre is a mean and needn't be a level. Weight in a distant band can pull a mark far out, and the centre too.", "Densities of states are of both spins, and are converged to about 5%, except beside narrow peaks and in dips. Those at the Fermi level are averaged over about 0.1 eV, so beside a steep edge they take in its tail.", "The rest of the states lies in shells that aren't named, such as most elements' outer s, or in no orbital, as between the atoms. Most metals' empty p shells aren't projected on, so their neighbours' counts and shares take in part of that weight.", "The d shell of Sc is wide enough to take in part of the neighbours' states, so its weight in the filled states and at the Fermi level can be too high.", "The remaining notes are on the crystal's structure and ground state.", "r²SCAN can give a metal moments that are too large, or that the real one lacks, and can choose the wrong order."], "values": {"filled_shells": {"Sc 3d": {"electrons_per_atom": 1.9, "centre_eV": -0.98, "lower_mark_eV": -2.8, "upper_mark_eV": -0.2}, "Cu 3d": {"electrons_per_atom": 9.7, "centre_eV": -3.38, "lower_mark_eV": -3.6, "upper_mark_eV": -2.9}}, "states_at_the_fermi_level_per_eV_per_atom": 0.98, "mean_states_per_eV_per_atom_in_ranges_from_the_fermi_level": {"−1.5 to 0 eV": 1.01, "−0.3 to 0 eV": 1.05, "0 to 0.3 eV": 1.11, "0 to 1.5 eV": 1.31}, "shares_at_the_fermi_level_percent": {"Sc 3d": 79, "Cu 3d": 3, "the rest": 19}, "states_at_the_fermi_level_per_eV_per_atom_of_its_element": {"Sc 3d": 0.93, "Cu 3d": 0.16}}, "structure": {"cell": {"a": 11.122, "b": 3.338, "c": 7.865, "beta": 113.08}, "sites": [["Sc", "2a", 0, 0, 0], ["Sc", "4i", 0.3288, 0, 0.2049], ["Sc", "4i", 0.3625, 0, 0.6331], ["Cu", "2c", 0, 0, 0.5]], "relaxed_in": "r²SCAN", "starting_structure": "a calculated one from the Alexandria database"}, "ground_state": {"method": "r²SCAN", "program": "our DFT code", "energy_above_hull_meV_per_atom": 75, "magnetic_order": "ferromagnetic"}, "notes_on_the_results": {"notes": ["Within 1.5 eV of the Fermi level the density of states, per eV and atom and averaged over about 0.1 eV, is highest (1.60) at +0.85 eV. Within 1.5 eV of the Fermi level it is lowest (0.64) at the lower end of that range."]}, "run_times": {"this_property": ["Our DFT code, r²SCAN single point with density of states (6 atoms, 11×11×11 k-mesh, 21×21×21 k-mesh for the density of states, spin-polarised): 4.4 min on 16 vCPUs (AMD EPYC)."]}}